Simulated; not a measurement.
{"formula": "Rb2LiCrCl6", "space_group": "P-3m1", "property": "altermagnetism and spin splitting", "method": {"name": "r²SCAN+U+rVV10 (U = 1 eV on Cr)", "program": "dft", "known_error": "Its classing of a given order agreed with a second analysis for all 137 antiferromagnets in our tests, so it is as sure as the calculated order and structure."}, "notes": ["These values belong to the calculated collinear order, which may well not be the real one, and another order would have others.", "The remaining notes are on the crystal's structure and ground state.", "In our tests on five chlorides and bromides, the gap in r²SCAN with a U was up to 1.5 eV too narrow.", "r²SCAN+U+rVV10 can choose the wrong magnetic order, or give one to a crystal that really has none."], "structure": {"cell": {"a": 6.897, "c": 5.929}, "sites": [["Rb", "2d", "1/3", "2/3", 0.2567], ["Li", "1a", 0, 0, 0], ["Cr", "1b", 0, 0, 0.5], ["Cl", "6i", 0.1602, 0.8398, 0.7326]], "relaxed_in": "r²SCAN+U+rVV10 (U = 1 eV on Cr)", "starting_structure": "a calculated one, made by putting other elements into a structure from the Materials Project or the Crystallography Open Database and relaxing it with the learned potential PET-OMat"}, "values": {"is_altermagnet": false, "largest_spin_moment_within_a_sphere_μB": 2.73}, "ground_state": {"method": "r²SCAN+U+rVV10", "program": "dft", "energy_above_hull_meV_per_atom": 0, "magnetic_order": "antiferromagnetic"}, "notes_on_the_results": {"notes": ["In the calculated order, spins are opposed in all of the Cr–Cr pairs at 5.93 Å and in 2/3 at 6.90 Å. The real crystal's pattern can be another.", "It isn't an altermagnet, since a translation takes one spin's atoms to the other's, which makes the two spins' bands the same at every k-point. None of the orders that were searched is one."]}}